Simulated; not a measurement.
{"formula": "TiRh3Ga2", "space_group": "Cmmm", "property": "electric field gradients and quadrupole couplings", "method": {"name": "r²SCAN", "program": "dft", "known_error": "In our tests on 74 crystals, 83 quadrupole couplings of various elements lay typically 10% from the measured ones, and within 25% four times in five, though small ones can be far off."}, "notes": ["The gradients are for atoms at rest. Vzz is the tensor's principal value of largest size. A coupling is the size of eQVzz/h, for the isotope's tabulated quadrupole moment Q (Stone, IAEA, INDC(NDS)-0833, 2021). A site's number counts its element's sites in the structure's order."], "caution": "Some of these results are doubtful; see the notes after them.", "values": {"sites": {"Ti": {"Vzz_1e21_V_per_m2": -0.5, "asymmetry": 0.2, "isotope": "49Ti", "quadrupole_coupling_size_MHz": 2.99, "highest_NQR_line_MHz": 0.638}, "Rh1": {"Vzz_1e21_V_per_m2": -1.37, "asymmetry": 0.09}, "Rh2": {"Vzz_1e21_V_per_m2": -1.9, "asymmetry": 0.17}, "Ga1": {"Vzz_1e21_V_per_m2": -2.2, "asymmetry": 0.92, "Vzz_axis": "along b", "isotope": "69Ga", "quadrupole_coupling_size_MHz": 9.08, "highest_NQR_line_MHz": 5.14}, "Ga2": {"Vzz_1e21_V_per_m2": 2.41, "asymmetry": 0.22, "Vzz_axis": "along b", "isotope": "69Ga", "quadrupole_coupling_size_MHz": 9.96, "highest_NQR_line_MHz": 5.02}, "Ga3": {"Vzz_1e21_V_per_m2": -4.28, "asymmetry": 0.45, "Vzz_axis": "along c", "isotope": "69Ga", "quadrupole_coupling_size_MHz": 17.7, "highest_NQR_line_MHz": 9.13}}}, "structure": {"cell": {"a": 4.161, "b": 12.455, "c": 6.451}, "sites": [["Ti", "4i", 0, 0.1597, 0], ["Rh", "4k", 0, 0, 0.2608], ["Rh", "8n", 0, 0.3331, 0.2485], ["Ga", "2b", 0.5, 0, 0], ["Ga", "2c", 0.5, 0, 0.5], ["Ga", "4j", 0, 0.1708, 0.5]], "relaxed_in": "r²SCAN", "starting_structure": "a calculated one from the Alexandria database"}, "ground_state": {"method": "r²SCAN", "program": "dft", "energy_above_hull_meV_per_atom": 51, "magnetic_order": "none"}, "notes_on_the_results": {"notes": ["By Löwdin's projections, Ga1's p orbital along the axis of Vzz holds 0.86 electrons, and the two across it 0.79 each on average; Ga2's p orbital along the axis of Vzz holds 0.72 electrons, and the two across it 0.75 each on average; Ga3's p orbital along the axis of Vzz holds 0.89 electrons, and the two across it 0.72 each on average. These counts move charge from anions to cations, so they compare only between sites with like neighbours, and to about 0.03 electron. In our tests an imbalance of under 0.2 electron followed the gradient poorly.", "At Ti, Rh1 and Rh2, a coarser mesh of k-points may change the gradient by up to a quarter, or by 0.04 × 10²¹ V/m² where it is small.", "Where the asymmetry is near 1, Vzz's sign and axis say little."]}, "run_times": {"this_property": ["r²SCAN single point with electric field gradients (12 atoms, 1,050 k-points): 20 s on 16 vCPUs (AMD EPYC).", "r²SCAN single point with electric field gradients (12 atoms, 540 k-points): 22 s on 4 vCPUs (AMD EPYC).", "r²SCAN single point (12 atoms, 540 k-points): 37 s on 4 vCPUs (AMD EPYC).", "Together these used 9.3 vCPU-minutes."]}}